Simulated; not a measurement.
{"formula": "Rb2NaPuCl6", "space_group": "P2_1/c", "property": "electric field gradients and quadrupole couplings", "method": {"name": "r²SCAN+U (U = 1 eV on Pu)", "program": "dft", "known_error": "In our tests on 74 crystals, none a known magnet or with a U, 83 quadrupole couplings lay typically 10% from the measured ones, but small ones can be far off, and in four salts with nearly degenerate d orbitals Fe's Mössbauer splittings were mostly 1.6 to 3 times too large."}, "notes": ["The gradients are for atoms at rest. Vzz is the tensor's principal value of largest size. A coupling is the size of eQVzz/h, for the isotope's tabulated quadrupole moment Q (Stone, IAEA, INDC(NDS)-0833, 2021). A site's number counts its element's sites in the structure's order.", "Spin–orbit coupling is left out, which can move the gradients at and beside Pu. In our tests it moved some heavy elements' by next to nothing, and Bi's in Bi₂Se₃ by over half.", "The gradients are those of the magnetic state, whose order, uneven filling of the orbitals or slight distortion can give a site a gradient or an asymmetry that the structure's symmetry forbids. Where it makes a site's atoms differ, the largest is given. An NQR line leaves out the hyperfine field of that order, which would split it.", "The remaining notes are on the crystal's structure and ground state.", "With spin–orbit coupling a gap in r²SCAN+U is usually too narrow, so it needn't be nearer the real one than the gap without.", "r²SCAN+U can choose the wrong magnetic order, or give one to a crystal that really has none."], "caution": "The crystal's structure or ground state is in some doubt; see the notes after the results.", "structure": {"cell": {"a": 7.45, "b": 7.747, "c": 12.971, "beta": 124.54}, "sites": [["Rb", "4e", 0.2319, 0.0602, 0.7492], ["Na", "2a", 0, 0, 0], ["Pu", "2d", 0.5, 0, 0.5], ["Cl", "4e", 0.1648, 0.1997, 0.4593], ["Cl", "4e", 0.2606, 0.7071, 0.4594], ["Cl", "4e", 0.3312, 0.0174, 0.252]], "relaxed_in": "r²SCAN+U (U = 1 eV on Pu)", "starting_structure": "a calculated one from the Alexandria database"}, "values": {"sites": {"Rb": {"Vzz_1e21_V_per_m2": -1.31, "asymmetry": 0.57, "isotope": "87Rb", "quadrupole_coupling_size_MHz": 4.23, "highest_NQR_line_MHz": 2.23}, "Na": {"Vzz_1e21_V_per_m2": 0.147, "asymmetry": 0.39, "isotope": "23Na", "quadrupole_coupling_size_MHz": 0.369, "highest_NQR_line_MHz": 0.189}, "Pu": {"Vzz_1e21_V_per_m2": null}, "Cl1": {"Vzz_1e21_V_per_m2": 3.55, "asymmetry": 0.24, "Vzz_axis": "towards a neighbouring Pu", "isotope": "35Cl", "quadrupole_coupling_size_MHz": 7.02, "highest_NQR_line_MHz": 3.54}, "Cl2": {"Vzz_1e21_V_per_m2": 2.64, "asymmetry": 0.38, "Vzz_axis": "towards a neighbouring Pu", "isotope": "35Cl", "quadrupole_coupling_size_MHz": 5.21, "highest_NQR_line_MHz": 2.67}, "Cl3": {"Vzz_1e21_V_per_m2": 3.69, "asymmetry": 0.24, "Vzz_axis": "towards a neighbouring Pu", "isotope": "35Cl", "quadrupole_coupling_size_MHz": 7.29, "highest_NQR_line_MHz": 3.68}}}, "ground_state": {"method": "r²SCAN+U", "program": "dft", "energy_above_hull_meV_per_atom": 15, "magnetic_order": "ferromagnetic", "kind_of_order_is_decided_in_this_method": false}, "notes_on_the_results": {"notes": ["In 10²¹ V/m², Vzz comes out as +5.83 (asymmetry 0.30) at Pu. That isn't given as a value, since the f shell may be partly filled, and this calculation can't be relied on for which of its orbitals are filled.", "By Löwdin's projections, Cl1's p orbital along the axis of Vzz holds 1.81 electrons, and the two across it 1.89 each on average; Cl2's p orbital along the axis of Vzz holds 1.83 electrons, and the two across it 1.88 each on average; Cl3's p orbital along the axis of Vzz holds 1.81 electrons, and the two across it 1.89 each on average. These counts move charge from anions to cations, so they compare only between sites with like neighbours, and to about 0.03 electron. In our tests an imbalance of under 0.2 electron followed the gradient poorly.", "The remaining notes are on the crystal's structure and ground state.", "The ground state's moments on plutonium are the spins alone, without the orbital moments that spin–orbit coupling brings. The real moments on plutonium, and their order, may be quite different, or they may vanish.", "The magnetic order is undecided, since the lowest states are too close to rank with confidence. The spins lie 7.4 Å or more apart and hardly couple, so they would be paramagnetic at all but the lowest temperatures.", "The electrons with a U may settle in several states, and this is the lowest that a search found in this cell."]}, "run_times": {"this_property": ["r²SCAN+U single point with electric field gradients (20 atoms, 72 k-points, spin-polarised): 62 s on 16 vCPUs (Intel Xeon).", "r²SCAN+U single point (20 atoms, 72 k-points, spin-polarised): 97 s on 16 vCPUs (Intel Xeon).", "Together these used 42 vCPU-minutes."]}}